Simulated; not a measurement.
{"formula": "C34H28CaN2O8P2", "space_group": "C2", "property": "band gap under pressure", "method": {"name": "r²SCAN+rVV10, from cells of slightly less and more volume with the shape and atoms relaxed, at 0 K", "program": "dft", "known_error": "In our tests of r²SCAN on nine mostly stiff crystals without moments, the gap's dE/d ln V was on average 1.0 eV from the measured one and its dE/dP 7 meV per GPa, though a soft crystal's error per GPa can be many times that."}, "notes": ["Its molecules, chains or layers are only weakly bound to one another, so the modulus, and any slope per GPa, is rough.", "The remaining notes are on the crystal's structure and ground state.", "The gap in r²SCAN+rVV10 is typically 20 to 30% too narrow, by our tests."], "caution": "Some of these results are doubtful; see the notes after them.", "values": {"gap_slope_with_pressure_meV_per_GPa": -90.2, "gap_slope_with_log_volume_eV": 1.25, "least_direct_gap_slope_with_log_volume_eV": 0.29, "hydrostatic_bulk_modulus_GPa": 13.9}, "structure": {"cell": {"a": 23.78, "b": 5.708, "c": 12.047, "beta": 112.24}, "sites": [["Ca", "2a", 0, -0.0016, 0], ["C", "4c", 0.0003, 0.9482, 0.5612], ["C", "4c", 0.0218, 0.1382, 0.2828], ["C", "4c", 0.0225, 0.1404, 0.398], ["C", "4c", 0.0237, 0.7619, 0.6401], ["C", "4c", 0.0241, 0.7771, 0.7553], ["C", "4c", 0.144, 0.7388, 0.432], ["C", "4c", 0.1472, 0.2588, 0.9186], ["C", "4c", 0.1453, 0.7392, 0.3176], ["C", "4c", 0.1507, 0.2442, 0.8061], ["C", "4c", 0.1705, 0.4561, 0.9887], ["C", "4c", 0.1695, 0.9246, 0.5091], ["C", "4c", 0.1717, 0.9231, 0.279], ["C", "4c", 0.178, 0.4224, 0.7652], ["C", "4c", 0.1966, 0.1092, 0.4725], ["C", "4c", 0.1973, 0.1069, 0.3576], ["C", "4c", 0.1975, 0.636, 0.9491], ["C", "4c", 0.2016, 0.6174, 0.8373], ["P", "4c", 0.1023, 0.5119, 0.1072], ["O", "4c", 0.068, 0.2887, 0.0776], ["O", "4c", 0.0753, 0.728, 0.0386], ["O", "4c", 0.1198, 0.5461, 0.2483], ["O", "4c", 0.1689, 0.4745, 0.1026], ["N", "4c", 0.0015, 0.961, 0.7936], ["H", "4c", 0.0424, 0.2871, 0.457], ["H", "4c", 0.0413, 0.2811, 0.25], ["H", "4c", 0.0433, 0.6101, 0.6143], ["H", "4c", 0.0437, 0.6392, 0.8206], ["H", "4c", 0.127, 0.1195, 0.9523], ["H", "4c", 0.1233, 0.5915, 0.4589], ["H", "4c", 0.1325, 0.0905, 0.7512], ["H", "4c", 0.1685, 0.9235, 0.5984], ["H", "4c", 0.1719, 0.9242, 0.1893], ["H", "4c", 0.1817, 0.4082, 0.6784], ["H", "4c", 0.2155, 0.7865, 1.0064], ["H", "4c", 0.2176, 0.2529, 0.5326], ["H", "4c", 0.2178, 0.2514, 0.3282], ["H", "4c", 0.2239, 0.7557, 0.8074]], "relaxed_in": "r²SCAN+rVV10", "starting_structure": "a measured one from the Crystallography Open Database"}, "ground_state": {"method": "r²SCAN+rVV10", "program": "dft", "energy_above_hull_meV_per_atom": 202, "band_gap_eV": 2.85, "magnetic_order": "none"}, "notes_on_the_results": {"notes": ["With 2% less and more volume (steps of 0.02 in ln V), and the shape and atoms relaxed, the pressure changes by +0.30 and −0.26 GPa, which is a bulk modulus of 13.9 GPa. Each 1% of volume changes a by 0.61%, b by 0.26% and c by 0.14%, and the angles too.", "The r²SCAN+rVV10 gap changes by −26 meV when squeezed and by +24 meV when stretched, so dE/d ln V is 1.25 eV and dE/dP is −90.2 meV per GPa.", "The least direct gap changes by −7 meV when squeezed and by +5 meV when stretched, so its dE/d ln V is 0.29 eV and its dE/dP is −21.2 meV per GPa.", "A slope of under 1 eV in the volume is within the method's error, so even its sign is unsure.", "The remaining notes are on the crystal's structure and ground state.", "Its volume ends 5% smaller than in the measured structure from which it began. The calculation leaves out thermal and zero-point expansion."]}, "run_times": {"this_property": ["r²SCAN+rVV10 relaxation in a fixed cell, 9 runs (75 atoms, 60 k-points): from 62 s (4 steps) to 3.9 min (10 steps) on 16 vCPUs (AMD EPYC), summing to 18 min.", "r²SCAN+rVV10 single point with band energies, 3 runs (75 atoms): from 28 s (15 k-points, bands at 24 k-points) to 44 s (16 k-points, bands at 28 k-points) on 16 vCPUs (AMD EPYC), summing to 1.7 min.", "Together these used 5.4 vCPU-hours."]}}